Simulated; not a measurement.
{"formula": "Nb2Fe6B", "space_group": "I4/mmm", "property": "orbital make-up of the electronic states", "method": {"name": "r²SCAN, with Löwdin's projections of the states", "program": "our DFT code", "known_error": "In our tests on 61 crystals, our DFT code and VASP agreed within 0.05 eV on a centre and 1 point on a share nine times in ten, but another choice of orbitals often changes a share by 10 to 60% of itself, and typically moves a centre by 0.1 eV, or by 0.3 for an early metal's d and 0.7 for a metal's p."}, "notes": ["Our DFT code projects the states on free atoms' orbitals, made orthogonal by Löwdin's method, and our own script averages over energy, so counts and shares are approximate.", "A shell's centre is the mean energy of the middle 80% of its filled states, over all its element's atoms, and its marks are the means around their 10% and 90% points. Its count includes its share of the bonds, so a formally empty shell has one too.", "Energies are from the Fermi level, and states are counted down to −12 eV, or −17 for Nb 4d and B 2p. A shell may have gaps between its marks, so its centre is a mean and needn't be a level. Weight in a distant band can pull a mark far out, and the centre too.", "Densities of states are of both spins, and are converged to about 5%, except beside narrow peaks and in dips. Those at the Fermi level are averaged over about 0.1 eV, so beside a steep edge they take in its tail.", "The rest of the states lies in shells that aren't named, such as most elements' outer s, or in no orbital, as between the atoms. Most metals' empty p shells aren't projected on, so their neighbours' counts and shares take in part of that weight.", "The remaining notes are on the crystal's structure and ground state.", "r²SCAN can give a metal moments that are too large, or that the real one lacks, and can choose the wrong order."], "values": {"filled_shells": {"Nb 4d": {"electrons_per_atom": 4.4, "centre_eV": -2.56, "lower_mark_eV": -4.9, "upper_mark_eV": -0.6}, "Fe 3d": {"electrons_per_atom": 6.8, "centre_eV": -2.36, "lower_mark_eV": -4.3, "upper_mark_eV": -0.6}, "B 2p": {"electrons_per_atom": 2.8, "centre_eV": -4.35, "lower_mark_eV": -6.1, "upper_mark_eV": -1.5}}, "states_at_the_fermi_level_per_eV_per_atom": 0.74, "mean_states_per_eV_per_atom_in_ranges_from_the_fermi_level": {"−1.5 to 0 eV": 1.19, "−0.3 to 0 eV": 0.76, "0 to 0.3 eV": 0.7, "0 to 1.5 eV": 0.74}, "shares_at_the_fermi_level_percent": {"Fe 3d": 69, "Nb 4d": 19, "B 2p": 2, "the rest": 10}, "states_at_the_fermi_level_per_eV_per_atom_of_its_element": {"Nb 4d": 0.62, "Fe 3d": 0.77, "B 2p": 0.16}}, "structure": {"cell": {"a": 5.222, "c": 7.952}, "sites": [["Nb", "4d", 0, 0.5, 0.25], ["Fe", "4e", 0, 0, 0.2548], ["Fe", "8h", 0.2657, 0.2657, 0], ["B", "2a", 0, 0, 0]], "relaxed_in": "r²SCAN", "starting_structure": "a calculated one from the Alexandria database"}, "ground_state": {"method": "r²SCAN", "program": "our DFT code", "energy_above_hull_meV_per_atom": 312, "magnetic_order": "antiferromagnetic"}, "notes_on_the_results": {"notes": ["Within 1.5 eV of the Fermi level the density of states, per eV and atom and averaged over about 0.1 eV, is highest (1.52) at −0.60 eV. Within 1.5 eV of the Fermi level it is lowest (0.55) at +0.55 eV.", "The remaining notes are on the crystal's structure and ground state.", "The crystal's relaxation began in space group Fm-3m with 9 atoms in the primitive cell, and didn't keep that symmetry."]}, "run_times": {"this_property": ["Our DFT code, r²SCAN single point with density of states (18 atoms, 245 k-points, 1,521-point k-mesh for the density of states, spin-polarised): 69 s on 16 vCPUs (Intel Xeon)."]}}